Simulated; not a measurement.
{"formula": "C9H20ClO3PV", "space_group": "P-1", "property": "relaxed structure and formation energy", "method": {"name": "r²SCAN+rVV10", "program": "dft", "known_error": "On molecular and organic crystals with hydrogen in our tests, none with a Hubbard U, it put 14 formation energies 0.1 eV per atom below their measured enthalpies, and made volumes 5% too small, on average. Its competing phases and elements may have used any of our builds. Put on one zero, their energies agreed within 0.13 meV per atom in nine of ten, but about one magnetic run in fifty ended in another state."}, "notes": ["The hull is built from a list of measured and predicted phases of these elements, in the same method. Most of those were relaxed by a learned potential and then loosely by DFT, which in a few left the potential's cell as it was.", "In our tests the cohesive energies of 22 transition metals missed by 0.4 eV per atom on average, and a compound carries its elements' errors in proportion.", "The formation energy leaves out zero-point energy, which matters with so much hydrogen.", "The cohesive energy is relative to free atoms, and not to free molecules.", "An organic compound can lie far above the hull and still keep, since its bonds change only over high barriers.", "The groups are judged by their atoms' distances, and leave out bonds to metals.", "A label such as H1 counts that element's sites, in the structure's order.", "Our list of phases has no other structure of this formula, so none was compared.", "Without a U, the gap in r²SCAN+rVV10 of a compound with moments on an open d shell can be several times too narrow.", "r²SCAN+rVV10 can choose the wrong magnetic order, or give one to a crystal that really has none."], "caution": "Some of these results are doubtful; see the notes after them.", "structure": {"cell": {"a": 8.308, "b": 8.732, "c": 10.022, "alpha": 118.86, "beta": 100.99, "gamma": 92.31}, "sites": [["V", "2i", 0.1165, 0.0024, 0.1473], ["H", "2i", 0.0037, 0.6431, 0.264], ["H", "2i", 0.051, 0.3919, 1.0063], ["H", "2i", 0.1067, 0.4352, 0.6416], ["H", "2i", 0.1738, 0.52, 0.8458], ["H", "2i", 0.1073, 0.7223, 0.6382], ["H", "2i", 0.1892, 0.4359, 0.1832], ["H", "2i", 0.1776, 0.8343, 0.4468], ["H", "2i", 0.1989, 0.1672, 0.571], ["H", "2i", 0.2608, 0.4875, 1.0518], ["H", "2i", 0.2438, 0.8051, 0.8252], ["H", "2i", 0.3077, 0.6631, 0.653], ["H", "2i", 0.3633, 0.7481, 0.4718], ["H", "2i", 0.3707, -0.0335, 0.5048], ["H", "2i", 0.4299, 0.2889, 0.1817], ["H", "2i", 0.4392, 0.399, 0.6886], ["H", "2i", 0.4469, 0.4302, 0.8773], ["H", "2i", 0.4337, -0.022, 0.7601], ["H", "2i", 0.4174, 0.071, 1.0275], ["H", "2i", 0.4913, 0.251, 1.0092], ["H", "2i", 0.4966, 0.2327, 0.7323], ["C", "2i", 0.1199, 0.4005, 0.7337], ["C", "2i", 0.1787, 0.3931, 1.0595], ["C", "2i", 0.2302, 0.256, 0.6987], ["C", "2i", 0.2252, 0.2084, 0.9833], ["C", "2i", 0.2368, 0.7712, 0.7039], ["C", "2i", 0.304, 0.8665, 0.5181], ["C", "2i", 0.3057, 0.9264, 0.6894], ["C", "2i", 0.4023, 0.2053, 1.0547], ["C", "2i", 0.4145, 0.3322, 0.7524], ["P", "2i", 0.184, 0.1054, 0.7665], ["O", "2i", 0.0024, 0.9679, 0.2905], ["O", "2i", 0.1083, 0.0933, 0.9976], ["O", "2i", 0.239, 0.8595, 0.1008], ["Cl", "2i", 0.2564, 0.2659, 0.3628]], "relaxed_in": "r²SCAN+rVV10", "before_relaxation": {"source": "a measured one from the Crystallography Open Database", "space_group": "P-1", "cell": {"a": 8.059, "b": 8.611, "c": 10.17, "alpha": 104.15, "beta": 96.78, "gamma": 98.13}, "sites": [["V", "2i", 0.117, 0.0043, 0.1389], ["H", "2i", 0.0169, 0.6562, 0.3477], ["H", "2i", 0.0561, 0.3746, 0.9364], ["H", "2i", 0.1014, 0.4549, 0.5874], ["H", "2i", 0.1239, 0.4838, 0.7473], ["H", "2i", 0.1536, 0.784, 0.7109], ["H", "2i", 0.1691, 0.4071, 0.0801], ["H", "2i", 0.1797, 0.8989, 0.5015], ["H", "2i", 0.201, 0.2224, 0.558], ["H", "2i", 0.2456, 0.4622, 0.9606], ["H", "2i", 0.272, 0.8737, 0.8505], ["H", "2i", 0.344, 0.7625, 0.7324], ["H", "2i", 0.3507, 0.8326, 0.514], ["H", "2i", 0.3518, 0.0123, 0.5061], ["H", "2i", 0.4246, 0.272, 0.0942], ["H", "2i", 0.4249, 0.4365, 0.6175], ["H", "2i", 0.4307, 0.444, 0.7736], ["H", "2i", 0.4333, 0.0314, 0.7343], ["H", "2i", 0.4327, 0.1158, 0.979], ["H", "2i", 0.481, 0.2886, 0.9552], ["H", "2i", 0.4815, 0.295, 0.6737], ["C", "2i", 0.0959, 0.4029, 0.6606], ["C", "2i", 0.1686, 0.3802, 0.9827], ["C", "2i", 0.2223, 0.285, 0.6523], ["C", "2i", 0.2236, 0.217, 0.9368], ["C", "2i", 0.2671, 0.8373, 0.7529], ["C", "2i", 0.2981, 0.9265, 0.54], ["C", "2i", 0.3172, 0.9832, 0.6968], ["C", "2i", 0.4074, 0.224, 0.9969], ["C", "2i", 0.4071, 0.3734, 0.6821], ["P", "2i", 0.1853, 0.1349, 0.7467], ["O", "2i", 0.0022, 0.9461, 0.2871], ["O", "2i", 0.1094, 0.0969, 0.9762], ["O", "2i", 0.2506, 0.8854, 0.1161], ["Cl", "2i", 0.2474, 0.2449, 0.2969]]}}, "values": {"formation_energy_eV_per_atom": -0.494, "energy_above_hull_meV_per_atom": 85, "cohesive_energy_eV_per_atom": 4.33, "band_gap_eV": 2.45, "gap_is_direct": false, "least_direct_gap_eV": 2.46, "density_g_per_cm3": 1.58, "volume_Å3_per_atom": 8.82, "magnetic_order": "ferromagnetic", "kind_of_order_is_decided_in_this_method": false, "net_moment_μB_per_formula_unit": 1.0, "covalent_groups_of_non_metals_per_formula_unit": {"C9H20O2P": 1}, "dimensions_of_bonding": 0, "is_polar": false, "nearest_neighbours_Å": {"H–C": 1.09, "C–O": 1.44, "P–O": 1.54, "V–O": 1.59, "V–Cl": 2.31}, "neighbours": {"V": "4 O (1 at 1.59, 2 at 1.99 and 1 at 2.00 Å) and 1 Cl at 2.31 Å [VO₄Cl square pyramid]", "H1, H2, H3, H4, H5, H6, H7, H8, H9, H10, H11, H12, H13, H14, H15, H16, H17, H18, H19 and H20": "1 C at 1.09 to 1.10 Å", "C1, C2, C5, C6, C8 and C9": "3 H at 1.09 Å and 1 C at 1.52 to 1.53 Å", "C3 and C7": "1 H at 1.10 Å, 2 C at 1.53 Å (C–C–C 110 to 112°) and 1 P at 1.81 to 1.82 Å", "C4": "1 O at 1.44 Å, 2 C at 1.52 Å and 1 P at 1.86 Å", "P": "1 O at 1.54 Å and 3 C (1 at 1.81, 1 at 1.82 and 1 at 1.86 Å)", "O1": "1 P at 1.54 Å and 1 V at 1.99 Å (P–O–V 119°)", "O2": "1 C at 1.44 Å and 2 V at 1.99 and 2.00 Å", "O3": "1 V at 1.59 Å", "Cl": "1 V at 2.31 Å"}, "shortest_distances_of_other_pairs_Å": {"V–V": 3.19}, "lowest_mixture_of_other_formulas": [{"formula": "CH4", "space_group": "I-43m", "share_of_atoms": 0.607, "formation_energy_eV_per_atom": -0.258, "structure_is_from": "the Materials Project"}, {"formula": "VPO4", "space_group": "Cmcm", "share_of_atoms": 0.129, "formation_energy_eV_per_atom": -2.594, "structure_is_from": "the Materials Project"}, {"formula": "C4H12PCl", "space_group": "P6_3mc", "share_of_atoms": 0.129, "formation_energy_eV_per_atom": -0.318, "structure_is_by_analogy": true}, {"formula": "C", "share_of_atoms": 0.107}, {"formula": "VCl3", "space_group": "C2/m", "share_of_atoms": 0.029, "formation_energy_eV_per_atom": -1.696, "structure_is_by_analogy": true}], "energy_above_that_mixture_meV_per_atom": 85}, "measured": ["The calculation began from the structure of COD 2241679 (Glatz et al., Acta Crystallographica E, 2016, doi:10.1107/S2056989016007362)."], "notes_on_the_results": {"notes": ["DFT reaches this structure both by itself and after a learned potential has taken the relaxation's first steps. No distortion of lower symmetry was looked for, except any that an order of spins or orbitals brings, so the crystal may be unstable against one.", "The lowest orders that were compared lie within 1 meV per magnetic atom of each other, so in this method the crystal would order only below about 10 K, if at all, unless other pairs of spins couple more strongly.", "The crystal's relaxation moved far from the starting structure.", "Its volume ends 8% smaller than in the measured structure from which it began. The calculation leaves out thermal and zero-point expansion.", "Through its 4 O and 1 Cl, V shares an edge with 1 V. That count leaves out C and P.", "The strongest bonds, judged by their lengths, form separate V₂H₄₀C₁₈P₂O₆Cl₂ groups, and the shortest contact between those is H–H at 1.87 Å. Between atoms other than H it is C–C at 3.40 Å.", "The formation energy is relative to bcc V, H₂ molecules, graphite, black P (measured enthalpies usually start from red P or else from white P, which lies higher), O₂ molecules and Cl₂ molecules.", "The magnetic order is undecided, since the lowest states are too close to rank with confidence.", "The band gap is indirect, from the zone-boundary point k = (0.5, −0.5, 0) to the zone-boundary point k = (0.5, 0.5, −0.5). Both edges of the gap belong to the majority spin. The least direct gap within one spin lies at the zone-boundary point k = (0.5, 0.5, −0.5). Here k is in the reciprocal axes of the conventional cell."]}, "run_times": {"relaxation_and_ground_state": ["The learned potential PET-OMat, first guess at the structure, which DFT may not use (70 atoms): 32 s on 4 vCPUs (AMD EPYC).", "r²SCAN+rVV10 single point, 32 runs: from 6 s (70 atoms, 12 k-points, light settings) to 57 s (140 atoms, 18 k-points, spin-polarised, light settings) on 16 vCPUs, summing to 11 min.", "r²SCAN+rVV10 relaxation, 10 runs (spin-polarised): from 11 s (70 atoms, 12 k-points, 2 steps) to 7.5 min (140 atoms, 12 k-points, 15 steps) on 16 vCPUs (Intel Xeon), summing to 21 min.", "r²SCAN+rVV10 single point with band energies, 2 runs (70 atoms, 96 k-points, spin-polarised): 2.5 min (bands at 51 k-points) and 3.5 min (bands at 78 k-points) on 16 vCPUs (Intel Xeon).", "Together these used 10 vCPU-hours."]}}